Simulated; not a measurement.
{"formula": "Zr2I3Br3", "space_group": "P-62m", "property": "orbital make-up of the electronic states", "method": {"name": "r²SCAN+rVV10, with Löwdin's projections of the states", "program": "our DFT code", "known_error": "In our tests on 61 crystals, our DFT code and VASP agreed within 0.05 eV on a centre and 1 point on a share nine times in ten, but another choice of orbitals often changes a share by 10 to 60% of itself, and typically moves a centre by 0.1 eV, or by 0.3 for an early metal's d and 0.7 for a metal's p."}, "notes": ["Our DFT code projects the states on free atoms' orbitals, made orthogonal by Löwdin's method, and our own script averages over energy, so counts and shares are approximate.", "A shell's centre is the mean energy of the middle 80% of its filled states, over all its element's atoms, and its marks are the means around their 10% and 90% points. Its count includes its share of the bonds, so a formally empty shell has one too.", "Energies are from the valence-band top, and states are counted down to −17 eV. A shell may have gaps between its marks, so its centre is a mean and needn't be a level. Weight in a distant band can pull a mark far out, and the centre too.", "The shares of the highest filled and the lowest empty state are means over any states that are degenerate with them. Those within 0.3 eV can differ, since a flatter band nearby can outweigh that state.", "The rest of the states lies in shells that aren't named, such as most elements' outer s, or in no orbital, as between the atoms. Most metals' empty p shells aren't projected on, so their neighbours' counts and shares take in part of that weight.", "These states are calculated without spin–orbit coupling, which would split Br 4p and I 5p."], "caution": "The crystal's structure or ground state is in some doubt; see the notes after the results.", "values": {"filled_shells": {"Zr 4d": {"electrons_per_atom": 2.8, "centre_eV": null, "lower_mark_eV": null, "upper_mark_eV": -0.6}, "I 5p": {"electrons_per_atom": 5.2, "centre_eV": -3.75, "lower_mark_eV": -5.3, "upper_mark_eV": -2.6}, "Br 4p": {"electrons_per_atom": 5.3, "centre_eV": -4.8, "lower_mark_eV": -5.8, "upper_mark_eV": -3.4}}, "shares_within_0.3_eV_of_the_valence_band_top_percent": {"Zr 4d": 80, "I 5p": 9, "Br 4p": 8, "the rest": 3}, "shares_within_0.3_eV_of_the_conduction_band_bottom_percent": {"Zr 4d": 78, "Br 4p": 12, "I 5p": 6, "the rest": 4}, "shares_of_the_highest_filled_state_percent": {"Zr 4d": 80, "I 5p": 9, "Br 4p": 8, "the rest": 3}, "shares_of_the_lowest_empty_state_percent": {"Zr 4d": 74, "Br 4p": 11, "I 5p": 8, "the rest": 6}}, "structure": {"cell": {"a": 7.131, "c": 6.423}, "sites": [["Zr", "2e", 0, 0, 0.2672], ["I", "3f", 0.3327, 0, 0], ["Br", "3g", 0.6873, 0, 0.5]], "relaxed_in": "r²SCAN+rVV10", "starting_structure": "a calculated one from the Open Quantum Materials Database"}, "ground_state": {"method": "r²SCAN+rVV10", "program": "our DFT code", "energy_above_hull_meV_per_atom": 9, "magnetic_order": "none"}, "notes_on_the_results": {"notes": ["Part of Zr 4d lies far down, among the s bands, which pull its lower mark down to −9.1 eV, and can pull its centre too, which comes out at −3.85 eV, so neither is given as a value.", "The remaining notes are on the crystal's structure and ground state.", "In r²SCAN+rVV10, a gap as narrow as this crystal's is often half the real one, or less."]}, "run_times": {"this_property": ["Our DFT code, r²SCAN+rVV10 single point with density of states (8 atoms, 5×5×5 k-mesh, 9×9×9 k-mesh for the density of states): 27 s on 16 vCPUs (Intel Xeon)."]}}